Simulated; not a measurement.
{"subject": "A step of wet etching: the Si–O bond of Si(OH)₃–OSi(OH)₃, attacked in water by HF, with 6 further water molecules", "context": "The cluster is a free molecule that stands for one site of SiO₂, with no lattice to hold it. The etchant is met in dilute HF. Clusters and etchants are crossed systematically, so this needn't be a workable etch, and one step's rate isn't a film's etch rate.", "cluster_smiles": "O[Si](O)(O)[O:2][Si:1](O)(O)O", "etchant_smiles": "[FH:3]", "numbered_atoms": "1 is the centre, 2 leaves it, and 3 or an atom like it attacks. Protons on N, O, S and halogens are free to move, so the names are of the starting forms.", "total_charge": 0, "method": {"search": "A learned potential (OrbMol-v2), with a correction for the solvent that we fitted to DFT, searched at random for the complexes, intermediates and saddles, with protons passing directly or by way of the other molecules. It kept only paths on which the named etchant breaks the named bond, though a water may bind the centre too, and which leave the cluster's other bonds whole. So an attack by another of the molecules, on another bond or on a capping group may be faster. Most of that search ran on a quicker network that we taught to copy the potential, which then refined the lowest. All structures are closed shells, so no path by way of radicals, or of the solid's own electrons and holes, was searched.", "structures_and_vibrations": "B3LYP-D4 in PySCF, in a C-PCM continuum of water with SMD's radii (but at least 2 Å for metals), then converged the lowest candidates, followed each saddle downhill to both its ends by relaxations in short steps, and gave the vibrations, by differences of its forces. Its basis is def2-SVP on H to F, and def2-TZVP on heavier atoms without the main groups' f functions, with diffuse functions on N, chalcogens and halogens. Every structure, vibration and energy here is from DFT or beyond. ", "energies": "Final energies are single points by PySCF, in the def2-TZVPD basis with density fitting, in SMD's continuum of water at 25 °C, with SMD18's radii for Br and I and at least 2 Å for each metal. Elements past Kr have def2's scalar-relativistic core potentials, and there is no other relativity, no spin–orbit coupling and no counterpoise correction. The second continuum is C-PCM, with 1.2 times the van der Waals radii (1.32 Å for H, and at least 2.4 Å for metals) and no surface tensions. The values in a vacuum are on the same structures. There most ions with two or more negative charges don't bind their last electrons, which only the basis holds in. CCSD(T) is a composite estimate of its basis limit in a vacuum, with ωB97M-V's solvation energy added: Hartree–Fock in quadruple zeta, MP2's correlation extrapolated from triple and quadruple zeta (both by PySCF), and Psi4's DLPNO-CCSD(T) less its local MP2 in triple zeta, with its normal cut-offs, but for a tight one on pairs and looser ones on triples. The bases are jun-cc-pV(n+d)Z for H, B to F and Al to Cl, cc-pwCVnZ for the d block, and aug-cc-pwCVnZ less its highest diffuse shell for the heavier p block, with core potentials from Cu on. The d block's outer cores and the heavier p block's d shells are correlated, and other cores are frozen. On 14 small reactions of ours, the local approximation was 0.014 eV (0.6% of their mean size) from canonical CCSD(T) on average, and at most 0.04 eV (3%), and bound every complex a little too weakly.", "charges_and_bond_orders": "Charges, Wiberg's bond orders (both in intrinsic atomic orbitals) and frontier levels are ωB97M-V's in SMD. Atoms are numbered by their lines in that point's own structure, and angles are in degrees.", "free_energies": "A free energy adds to each method's energy the zero-point and thermal terms of a rigid rotor and harmonic oscillator, with Grimme's free-rotor entropy for soft modes, at 1 mol/L. Each state is the lowest arrangement that was found for it, with no symmetry number or entropy of conformers, so values are for one bond. Changes of conformer and of hydrogen bonds, the moves of protons away from an intermediate's centre or within the reactants' and products' complexes, and a metal's uptake of water are all taken to be fast.", "barriers_and_rates": "The barrier is the largest rise in free energy along the path, from the separate reactants, their complex, or any intermediate that is reached before that rise's top. B3LYP-D4, with estimated thermal terms, judges which minima off the path are so reached. But where such a minimum seemed deep enough to raise the barrier, and its way in lay within about 30 kJ/mol of that top, ωB97M-V at 25 °C settles it for all methods. Every method's barrier is along the path that is lowest by ωB97M-V, which needn't be its own lowest. Rates are Eyring's, with no tunnelling or recrossing. The continuum is that of pure water at 25 °C at every temperature, which is a rough stand-in for a hot or concentrated bath, and its own entropy is counted in the energy. Bringing molecules together costs a gas's entropy here, so a barrier from the separate reactants probably grows too fast with temperature, by roughly 15 kJ/mol in 100 K, and these rates give no reliable activation energy."}, "known_errors": "These calculations missed their check against measurements, in every method. On 31 measured rates of molecules in water, ωB97M-V's barriers are 13 kJ/mol (17%) off on average, which is over a hundredfold in rate. It orders 49 of 53 clearly different pairs of molecules' rates rightly, but its differences are about as far off as the measured ones are large. Against 19 etch rates of Si, Ge and their compounds, each taken as one site's barrier, it's 27 kJ/mol (30%) off, and orders only 16 of 21 clear pairs rightly, so it doesn't predict selectivities. Its 22 activation energies are 30 kJ/mol (51%) too low on average. No molecule tested an oxidation, fluoride's attack on Si, or any bond of Si or Ge but Si–O, and nothing tested HfO₂, ZrO₂, a low-k film or any III–V compound but AlN. For Si–O bonds, ωB97M-V's barriers are 13 kJ/mol (19%) too high on average for four methylsiloxanes with H₃O⁺ and OH⁻, but 30 (30%) too low against six etch rates of silica. In our own tests, three new searches in place of the one, with an earlier and less thorough way of following them up, moved 102 barriers by 4 kJ/mol (6%) on average, 13 of them by over 10, and by at most 26. Converging and vibrating the structures again in a triple-zeta basis on every atom moved 21 smaller cases' barriers by 1.2 kJ/mol (1.4%) on average, and by at most 4. The forces leave out the grid's response. Adding it, on a finer grid, moved 34 structures' free energies by 0.3 kJ/mol on average (0.4% of a typical barrier), and by at most 3.", "separate_reactants": {"about": "The zero of every level is the cluster alone at 1 mol/L, and the etchant together with its waters at 1 mol/L, each in the continuum.", "cluster": {"centre": "Si6", "centre's_charge": 1.98, "centre's_neighbours": [{"atoms": "Si6–O5", "group": "O(Si), which leaves", "length_ang": 1.624, "bond_order": 0.7, "charge": -1.03, "hydrogen_bonds_accepted": 0}, {"atoms": "Si6–O7", "group": "OH", "length_ang": 1.631, "bond_order": 0.75, "charge": -0.92, "hydrogen_bonds_accepted": 0, "angle_from_the_leaving_atom": 113}, {"atoms": "Si6–O8", "group": "OH", "length_ang": 1.633, "bond_order": 0.75, "charge": -0.92, "hydrogen_bonds_accepted": 0, "angle_from_the_leaving_atom": 106}, {"atoms": "Si6–O9", "group": "OH", "length_ang": 1.634, "bond_order": 0.76, "charge": -0.92, "hydrogen_bonds_accepted": 0, "angle_from_the_leaving_atom": 110}], "highest_filled_eV": -11.518, "lowest_empty_eV": 0.468}, "etchant_with_its_waters": {"molecules": "HF + 6 H₂O", "highest_filled_eV": -11.589}}, "mechanism": "associative: the centre takes a new group, and the bond breaks afterwards", "lowest_path_found": [{"point": "the reactants' complex", "molecules": "Si₂H₆O₇ + F⁻ + H₃O⁺ + 5 H₂O", "free_energy_at_25_C_kJ_per_mol": {"ωB97M-V": 8.0, "PBE0-D3(BJ)": 0.3, "r²SCAN-D4": -5.3, "LC-ωPBE-D3(BJ)": 11.2}, "energy_without_thermal_terms_by_ωB97M-V_kJ_per_mol": -79.3, "centre": "Si6", "centre's_charge": 1.95, "centre's_neighbours": [{"atoms": "Si6–O5", "group": "O(Si), which leaves", "length_ang": 1.614, "bond_order": 0.71, "charge": -1.02, "hydrogen_bonds_accepted": 0}, {"atoms": "Si6–O7", "group": "OH", "length_ang": 1.647, "bond_order": 0.72, "charge": -0.9, "hydrogen_bonds_accepted": 1, "angle_from_the_leaving_atom": 104}, {"atoms": "Si6–O8", "group": "OH", "length_ang": 1.639, "bond_order": 0.74, "charge": -0.91, "hydrogen_bonds_accepted": 1, "angle_from_the_leaving_atom": 112}, {"atoms": "Si6–O9", "group": "OH", "length_ang": 1.62, "bond_order": 0.8, "charge": -0.94, "hydrogen_bonds_accepted": 0, "angle_from_the_leaving_atom": 111}]}, {"point": "saddle 1", "what": "Between the two ends of its descents, Si6–F10 forms.", "unstable_mode_per_cm": "183i", "that_mode_mostly_changes": ["Si6–F10"], "free_energy_at_25_C_kJ_per_mol": {"ωB97M-V": 44.5, "PBE0-D3(BJ)": 42.7, "r²SCAN-D4": 32.1, "LC-ωPBE-D3(BJ)": 50.9, "ωB97M-V in C-PCM": 55.5}, "energy_without_thermal_terms_by_ωB97M-V_kJ_per_mol": -49.8, "centre": "Si6", "centre's_charge": 1.92, "centre's_neighbours": [{"atoms": "Si6–O5", "group": "O(Si), which leaves", "length_ang": 1.622, "bond_order": 0.71, "charge": -1.02, "hydrogen_bonds_accepted": 0}, {"atoms": "Si6–O7", "group": "OH", "length_ang": 1.659, "bond_order": 0.71, "charge": -0.88, "hydrogen_bonds_accepted": 1, "angle_from_the_leaving_atom": 117}, {"atoms": "Si6–O8", "group": "OH", "length_ang": 1.644, "bond_order": 0.76, "charge": -0.91, "hydrogen_bonds_accepted": 0, "angle_from_the_leaving_atom": 118}, {"atoms": "Si6–O9", "group": "OH", "length_ang": 1.697, "bond_order": 0.62, "charge": -0.87, "hydrogen_bonds_accepted": 1, "angle_from_the_leaving_atom": 97}, {"atoms": "Si6–F10", "group": "F", "length_ang": 2.227, "bond_order": 0.21, "charge": -0.66, "hydrogen_bonds_accepted": 2, "angle_from_the_leaving_atom": 85}]}, {"point": "intermediate 1", "what": "an adduct", "molecules": "Si₂H₆O₇F⁻ + H₃O⁺ + 5 H₂O", "free_energy_at_25_C_kJ_per_mol": {"ωB97M-V": 25.7, "PBE0-D3(BJ)": 25.2, "r²SCAN-D4": 14.9, "LC-ωPBE-D3(BJ)": 32.2, "ωB97M-V in C-PCM": 36.2}, "energy_without_thermal_terms_by_ωB97M-V_kJ_per_mol": -66.5, "centre": "Si6", "centre's_charge": 1.91, "centre's_neighbours": [{"atoms": "Si6–O5", "group": "O(Si), which leaves", "length_ang": 1.648, "bond_order": 0.67, "charge": -1.02, "hydrogen_bonds_accepted": 0}, {"atoms": "Si6–O7", "group": "OH", "length_ang": 1.682, "bond_order": 0.68, "charge": -0.88, "hydrogen_bonds_accepted": 1, "angle_from_the_leaving_atom": 118}, {"atoms": "Si6–O8", "group": "OH", "length_ang": 1.668, "bond_order": 0.73, "charge": -0.92, "hydrogen_bonds_accepted": 0, "angle_from_the_leaving_atom": 121}, {"atoms": "Si6–O9", "group": "OH", "length_ang": 1.757, "bond_order": 0.54, "charge": -0.85, "hydrogen_bonds_accepted": 1, "angle_from_the_leaving_atom": 91}, {"atoms": "Si6–F10", "group": "F", "length_ang": 1.824, "bond_order": 0.41, "charge": -0.61, "hydrogen_bonds_accepted": 2, "angle_from_the_leaving_atom": 90}]}, {"point": "saddle 2", "what": "Between the two ends of its descents, H34 moves from O16 to O5.", "unstable_mode_per_cm": "545i", "that_mode_mostly_changes": ["O16–H34", "O5–H34"], "free_energy_at_25_C_kJ_per_mol": {"ωB97M-V": 31.1, "PBE0-D3(BJ)": 31.4, "r²SCAN-D4": 21.2, "LC-ωPBE-D3(BJ)": 36.4, "ωB97M-V in C-PCM": 34.8}, "energy_without_thermal_terms_by_ωB97M-V_kJ_per_mol": -56.1, "centre": "Si6", "centre's_charge": 1.92, "centre's_neighbours": [{"atoms": "Si6–O5", "group": "OH(Si), which leaves", "length_ang": 1.864, "bond_order": 0.41, "charge": -0.92, "hydrogen_bonds_accepted": 0}, {"atoms": "Si6–O7", "group": "OH", "length_ang": 1.656, "bond_order": 0.74, "charge": -0.92, "hydrogen_bonds_accepted": 0, "angle_from_the_leaving_atom": 93}, {"atoms": "Si6–O8", "group": "OH", "length_ang": 1.681, "bond_order": 0.67, "charge": -0.88, "hydrogen_bonds_accepted": 1, "angle_from_the_leaving_atom": 86}, {"atoms": "Si6–O9", "group": "OH", "length_ang": 1.68, "bond_order": 0.68, "charge": -0.88, "hydrogen_bonds_accepted": 1, "angle_from_the_leaving_atom": 86}, {"atoms": "Si6–F10", "group": "F", "length_ang": 1.707, "bond_order": 0.51, "charge": -0.65, "hydrogen_bonds_accepted": 0, "angle_from_the_leaving_atom": 176}], "other_changing_bonds": [{"atoms": "O5–H34", "length_ang": 1.183, "bond_order": 0.43}, {"atoms": "O16–H34", "length_ang": 1.238, "bond_order": 0.39}]}, {"point": "intermediate 2", "what": "an adduct", "molecules": "Si₂H₇O₇F + 6 H₂O", "free_energy_at_25_C_kJ_per_mol": {"ωB97M-V": 30.0, "PBE0-D3(BJ)": 32.9, "r²SCAN-D4": 24.1, "LC-ωPBE-D3(BJ)": 37.7, "ωB97M-V in C-PCM": 31.1}, "energy_without_thermal_terms_by_ωB97M-V_kJ_per_mol": -60.6, "centre": "Si6", "centre's_charge": 1.93, "centre's_neighbours": [{"atoms": "Si6–O5", "group": "OH(Si), which leaves", "length_ang": 1.927, "bond_order": 0.36, "charge": -0.87, "hydrogen_bonds_accepted": 0}, {"atoms": "Si6–O7", "group": "OH", "length_ang": 1.648, "bond_order": 0.75, "charge": -0.92, "hydrogen_bonds_accepted": 0, "angle_from_the_leaving_atom": 92}, {"atoms": "Si6–O8", "group": "OH", "length_ang": 1.674, "bond_order": 0.68, "charge": -0.88, "hydrogen_bonds_accepted": 1, "angle_from_the_leaving_atom": 84}, {"atoms": "Si6–O9", "group": "OH", "length_ang": 1.673, "bond_order": 0.69, "charge": -0.88, "hydrogen_bonds_accepted": 1, "angle_from_the_leaving_atom": 85}, {"atoms": "Si6–F10", "group": "F", "length_ang": 1.691, "bond_order": 0.52, "charge": -0.64, "hydrogen_bonds_accepted": 0, "angle_from_the_leaving_atom": 176}]}, {"point": "saddle 3", "what": "Between the two ends of its descents, Si6–O5 breaks.", "unstable_mode_per_cm": "134i", "that_mode_mostly_changes": ["O5–Si6"], "free_energy_at_25_C_kJ_per_mol": {"PBE0-D3(BJ)": 37.1, "r²SCAN-D4": 29.7, "LC-ωPBE-D3(BJ)": 44.8, "ωB97M-V in C-PCM": 32.2}, "energy_without_thermal_terms_by_ωB97M-V_kJ_per_mol": -54.3, "centre": "Si6", "centre's_charge": 1.96, "centre's_neighbours": [{"atoms": "Si6–O5", "group": "OH(Si), which leaves", "length_ang": 2.267, "bond_order": 0.21, "charge": -0.88, "hydrogen_bonds_accepted": 0}, {"atoms": "Si6–O7", "group": "OH", "length_ang": 1.625, "bond_order": 0.79, "charge": -0.91, "hydrogen_bonds_accepted": 0, "angle_from_the_leaving_atom": 86}, {"atoms": "Si6–O8", "group": "OH", "length_ang": 1.654, "bond_order": 0.7, "charge": -0.88, "hydrogen_bonds_accepted": 1, "angle_from_the_leaving_atom": 80}, {"atoms": "Si6–O9", "group": "OH", "length_ang": 1.654, "bond_order": 0.71, "charge": -0.88, "hydrogen_bonds_accepted": 1, "angle_from_the_leaving_atom": 81}, {"atoms": "Si6–F10", "group": "F", "length_ang": 1.651, "bond_order": 0.57, "charge": -0.62, "hydrogen_bonds_accepted": 0, "angle_from_the_leaving_atom": 177}]}, {"point": "the products' complex", "molecules": "SiH₄O₄ + SiH₃O₃F + 6 H₂O", "free_energy_at_25_C_kJ_per_mol": {"ωB97M-V": -3.1, "PBE0-D3(BJ)": -6.3, "r²SCAN-D4": -10.6, "LC-ωPBE-D3(BJ)": 5.8, "ωB97M-V in C-PCM": -1.8}, "energy_without_thermal_terms_by_ωB97M-V_kJ_per_mol": -86.5, "centre": "Si6", "centre's_charge": 1.99, "centre's_neighbours": [{"atoms": "Si6–O5", "group": "OH(Si), which leaves", "length_ang": 3.724, "bond_order": 0, "charge": -0.9, "hydrogen_bonds_accepted": 1}, {"atoms": "Si6–O7", "group": "OH", "length_ang": 1.619, "bond_order": 0.79, "charge": -0.94, "hydrogen_bonds_accepted": 0}, {"atoms": "Si6–O8", "group": "OH", "length_ang": 1.623, "bond_order": 0.78, "charge": -0.94, "hydrogen_bonds_accepted": 0}, {"atoms": "Si6–O9", "group": "OH", "length_ang": 1.628, "bond_order": 0.75, "charge": -0.92, "hydrogen_bonds_accepted": 1}, {"atoms": "Si6–F10", "group": "F", "length_ang": 1.61, "bond_order": 0.62, "charge": -0.59, "hydrogen_bonds_accepted": 0}]}], "barrier": {"at_25_C_kJ_per_mol": {"ωB97M-V": 44.5, "PBE0-D3(BJ)": 42.7, "r²SCAN-D4": 37.4, "LC-ωPBE-D3(BJ)": 50.9, "ωB97M-V in C-PCM": 55.5}, "range_over_the_methods_kJ_per_mol": 18.1, "that_range_as_percent_of_ωB97M-V's_barrier": 41, "by_ωB97M-V_it_runs": "from the separate reactants to saddle 1", "its_parts_by_ωB97M-V_kJ_per_mol": {"energy_in_a_vacuum": -65.5, "the_continuum": 15.6, "zero_point_energy": 26.6, "thermal_enthalpy": -9.2, "minus_T_times_entropy": 77.0}, "the_same_rise_by_the_structures'_B3LYP-D4_kJ_per_mol": 34.0}, "rates": [{"celsius": 25, "barrier_by_ωB97M-V_kJ_per_mol": 44.5, "log10_of_the_rate_per_second_with_1_mol_per_L_of_etchant": {"ωB97M-V": 5.0, "PBE0-D3(BJ)": 5.3, "r²SCAN-D4": 6.2, "LC-ωPBE-D3(BJ)": 3.9, "ωB97M-V in C-PCM": 3.1}, "log10_of_the_dilute_rate_constant_from_the_separate_reactants_by_ωB97M-V_L_per_mol_s": 5.0}, {"celsius": 80, "barrier_by_ωB97M-V_kJ_per_mol": 58.4, "log10_of_the_rate_per_second_with_1_mol_per_L_of_etchant": {"ωB97M-V": 4.2, "PBE0-D3(BJ)": 4.5, "r²SCAN-D4": 6.1, "LC-ωPBE-D3(BJ)": 3.3, "ωB97M-V in C-PCM": 2.6}}], "net_reaction": {"about": "That bond's reaction with the neutral reagent, between separate molecules in the continuum with no explicit water, each at 1 mol/L but for water, which is pure. Against eight measured equilibria, ωB97M-V's net reactions are 28 kJ/mol (109%) too favourable for the four in which HF replaces a borate's OH, and 6 (47%) off on average for the rest. Against the NBS tables (Wagman et al., J. Phys. Chem. Ref. Data 11, Suppl. 2, 1982), ωB97M-V in SMD hydrates a lone HF 14 kJ/mol (43%) too weakly, and a water 4 kJ/mol (16%) too strongly, which by itself makes the side with HF too high.", "smiles": "F + O[Si](O)(O)O[Si](O)(O)O >> O[Si](O)(O)F + O[Si](O)(O)O", "free_energy_at_25_C_kJ_per_mol": {"ωB97M-V": -34.1, "PBE0-D3(BJ)": -32.7, "r²SCAN-D4": -37.0, "LC-ωPBE-D3(BJ)": -31.2, "CCSD(T)": -33.4, "ωB97M-V in C-PCM": -30.8}, "energy_without_thermal_terms_by_ωB97M-V_kJ_per_mol": -21.6}, "other_saddles_or_held_points": {"about": "These are the structures' own B3LYP-D4 energies, with no thermal terms, above the reactants' complex. None is on the paths above.", "list": [{"between": ["the products' complex", "intermediate 1"], "is_a_saddle": true, "energy_kJ_per_mol": 68.4, "changing_bonds_ang": ["O–Si 1.92", "O–H 1.21", "O–H 1.22"]}]}, "starts_in_the_search": 10384, "series": ["Si–OSi(OH)₃, with OH or F on the centre, in which what changes is the number of F groups on the centre", "Si(OH)–OSi(OH)₃, with OH or OSi(OH)₃ on the centre, in which what changes is the number of OSi(OH)₃ groups on the centre", "Si(OH)₃ bound to another Si through O, in which what changes is the group that leaves", "Si(OH)₃ bound to a glass's dopant through O, in which what changes is the group that leaves", "Si–OSi(OH)₃, with OH or CH₃ on the centre, in which what changes is the number of CH₃ groups on the centre", "M(OH)₃–OM(OH)₃, in which what changes is the element M", "M(OH)₃–OSi(OH)₃, in which what changes is the element M", "Si(OH)₃–OSi(OH)₃ with each etchant"], "structures_ang": {"the separate cluster": ["O -1.557 0.473 2.389", "Si -0.546 -0.387 1.442", "O -1.241 -1.705 0.764", "O 0.661 -0.760 2.476", "O -0.027 0.503 0.187", "Si 0.542 0.548 -1.333", "O -0.601 0.223 -2.450", "O 1.672 -0.627 -1.416", "O 1.112 2.045 -1.658", "H -2.380 0.815 2.008", "H -1.608 -2.391 1.341", "H 1.400 -1.299 2.157", "H -1.300 0.872 -2.620", "H 2.145 -0.771 -2.250", "H 1.728 2.463 -1.038"], "the reactants' complex": ["O -0.114 -2.226 2.330", "Si 0.210 -0.764 1.707", "O 1.387 -0.042 2.569", "O -1.175 0.127 1.769", "O 0.677 -0.911 0.159", "Si 1.062 -0.625 -1.383", "O 2.692 -0.853 -1.431", "O 0.701 0.913 -1.820", "O 0.286 -1.646 -2.373", "F -2.052 -2.262 -1.433", "O 1.730 2.681 -0.122", "O 3.431 0.672 0.916", "O -1.843 1.802 -1.475", "O -0.854 2.659 0.979", "O -1.456 -3.815 0.644", "O -2.814 -0.301 -0.297", "H -0.640 -2.848 1.752", "H 2.200 0.211 2.064", "H -1.079 1.103 1.583", "H 3.175 -0.649 -2.246", "H 1.125 1.628 -1.258", "H -0.628 -1.925 -2.084", "H -2.479 -1.192 -0.823", "H 0.923 2.749 0.434", "H 2.360 2.119 0.376", "H 3.443 0.084 0.132", "H 4.352 0.752 1.208", "H -0.948 1.502 -1.772", "H -2.264 2.236 -2.233", "H -1.321 2.580 0.116", "H -1.277 3.393 1.451", "H -2.292 -4.160 0.994", "H -1.709 -3.272 -0.145", "H -2.528 0.509 -0.837", "H -2.281 -0.227 0.549"], "saddle 1": ["O -1.022 0.154 2.673", "Si -0.851 -0.843 1.397", "O -1.125 -2.344 1.960", "O -1.946 -0.386 0.257", "O 0.649 -0.741 0.781", "Si 1.769 -0.669 -0.390", "O 1.295 0.012 -1.826", "O 2.975 -1.786 -0.391", "O 2.653 0.640 0.232", "F 0.687 -2.397 -1.285", "O -0.677 2.769 1.916", "O -1.752 -1.814 -1.980", "O 0.110 -4.217 0.494", "O -2.129 2.264 -0.310", "O 1.460 2.915 0.439", "O 0.211 2.579 -1.729", "H -0.908 1.121 2.511", "H -0.678 -3.095 1.482", "H -1.955 -0.909 -0.597", "H 0.813 -0.601 -2.402", "H 2.708 -2.629 -0.788", "H 3.517 0.802 -0.175", "H -0.830 -2.134 -1.790", "H -1.331 2.765 1.168", "H -0.703 2.478 -1.368", "H -0.915 3.510 2.494", "H -2.309 -2.607 -1.980", "H 0.394 -3.588 -0.222", "H 0.932 -4.532 0.899", "H -2.178 1.288 -0.146", "H -3.026 2.551 -0.535", "H 1.964 2.026 0.465", "H 0.708 2.879 1.121", "H 0.967 2.882 -0.486", "H 0.527 1.659 -1.890"], "intermediate 1": ["O -1.072 0.159 2.696", "Si -0.870 -0.824 1.412", "O -1.122 -2.333 1.976", "O -1.993 -0.393 0.282", "O 0.616 -0.670 0.789", "Si 1.689 -0.757 -0.459", "O 1.314 0.062 -1.880", "O 3.039 -1.731 -0.352", "O 2.587 0.612 0.179", "F 0.791 -2.192 -1.139", "O -0.675 2.757 1.932", "O -1.765 -1.803 -2.001", "O 0.092 -4.248 0.496", "O -2.136 2.266 -0.298", "O 1.483 2.827 0.432", "O 0.196 2.590 -1.760", "H -0.939 1.124 2.541", "H -0.689 -3.085 1.495", "H -1.993 -0.904 -0.572", "H 0.834 -0.471 -2.531", "H 2.914 -2.626 -0.698", "H 3.439 0.769 -0.254", "H -0.843 -2.090 -1.833", "H -1.324 2.765 1.182", "H -0.708 2.479 -1.382", "H -0.891 3.515 2.498", "H -2.289 -2.619 -2.009", "H 0.454 -3.620 -0.166", "H 0.869 -4.635 0.927", "H -2.199 1.291 -0.131", "H -3.033 2.564 -0.512", "H 1.960 1.877 0.397", "H 0.744 2.806 1.117", "H 0.987 2.863 -0.473", "H 0.531 1.673 -1.904"], "saddle 2": ["O -0.400 -0.492 2.728", "Si -1.101 -0.116 1.302", "O -2.223 1.008 1.633", "O -1.769 -1.392 0.544", "O 0.074 0.500 0.297", "Si 1.478 1.701 0.543", "O 1.414 1.591 2.194", "O 2.408 0.603 -0.325", "O 0.523 2.813 -0.277", "F 2.770 2.812 0.638", "O -2.228 2.748 -0.394", "O 2.184 -2.077 0.039", "O 1.287 -2.531 2.588", "O -2.706 0.917 -2.503", "O -0.130 -2.598 -1.256", "O -0.236 -0.028 -2.045", "H 0.201 -1.294 2.735", "H -2.346 1.696 0.918", "H -1.221 -1.937 -0.074", "H 0.862 0.889 2.590", "H 3.318 0.899 -0.478", "H 0.951 3.672 -0.409", "H -0.217 -3.475 -1.656", "H -1.244 2.828 -0.412", "H -2.445 2.189 -1.170", "H 3.024 -2.490 -0.212", "H 2.303 -1.102 -0.106", "H 1.652 -2.424 1.674", "H 0.852 -3.397 2.588", "H -2.926 1.238 -3.392", "H -0.244 -1.018 -2.033", "H -3.409 0.285 -2.280", "H 0.769 -2.554 -0.839", "H -0.072 0.266 -0.853", "H -1.153 0.270 -2.296"], "intermediate 2": ["O -0.407 -0.512 2.689", "Si -1.141 -0.173 1.275", "O -2.269 0.944 1.593", "O -1.775 -1.457 0.516", "O 0.041 0.465 0.267", "Si 1.458 1.747 0.521", "O 1.351 1.610 2.160", "O 2.384 0.651 -0.341", "O 0.456 2.798 -0.309", "F 2.708 2.880 0.625", "O -2.306 2.663 -0.432", "O 2.203 -2.042 0.045", "O 1.275 -2.546 2.567", "O -2.808 0.867 -2.542", "O -0.118 -2.695 -1.200", "O -0.272 -0.107 -2.155", "H 0.216 -1.300 2.709", "H -2.403 1.626 0.871", "H -1.206 -2.007 -0.086", "H 0.817 0.889 2.546", "H 3.289 0.951 -0.515", "H 0.845 3.673 -0.460", "H -0.194 -3.621 -1.472", "H -1.326 2.768 -0.456", "H -2.520 2.104 -1.210", "H 3.045 -2.443 -0.220", "H 2.303 -1.068 -0.110", "H 1.991 -2.474 3.216", "H 1.701 -2.390 1.687", "H -3.516 0.239 -2.324", "H -0.289 -1.088 -2.105", "H -3.043 1.216 -3.417", "H 0.780 -2.588 -0.792", "H -0.080 0.248 -0.758", "H -1.191 0.173 -2.384"], "saddle 3": ["O -1.342 0.151 2.078", "Si -1.802 -0.026 0.512", "O -3.168 0.823 0.312", "O -2.065 -1.569 0.082", "O -0.573 0.633 -0.383", "Si 0.622 2.529 -0.042", "O 0.052 2.466 1.479", "O 1.842 1.496 -0.466", "O -0.364 3.052 -1.263", "F 1.516 3.908 0.126", "O -3.040 2.585 -1.678", "O 1.728 -2.564 -0.892", "O 0.559 -1.596 2.698", "O 2.528 -0.742 0.953", "O -0.257 -3.437 0.740", "O 0.338 -0.745 -2.406", "H -0.636 -0.491 2.393", "H -3.198 1.494 -0.426", "H -1.418 -2.285 0.319", "H -0.407 1.669 1.826", "H 2.689 1.932 -0.656", "H -0.169 3.951 -1.574", "H -0.482 -4.379 0.705", "H -3.511 3.414 -1.499", "H -2.084 2.802 -1.569", "H 2.439 -3.104 -1.270", "H 2.158 -1.956 -0.238", "H 1.317 -1.253 2.169", "H 0.266 -2.381 2.187", "H 3.452 -0.641 1.227", "H 0.851 -1.460 -1.955", "H 2.293 0.094 0.483", "H 0.487 -3.298 0.102", "H -0.247 0.129 -1.195", "H -0.375 -1.201 -2.878"], "the products' complex": ["O -1.376 -0.552 0.841", "Si -1.496 -0.487 -0.796", "O -2.986 0.051 -1.158", "O -1.342 -1.943 -1.508", "O -0.307 0.532 -1.312", "Si 1.655 1.736 1.614", "O 0.446 2.811 1.674", "O 1.620 0.657 2.826", "O 1.813 1.016 0.163", "F 2.995 2.603 1.822", "O -3.771 2.290 0.126", "O -1.965 1.753 2.151", "O 0.765 -1.751 1.948", "O 2.529 -1.641 -0.115", "O 1.186 -2.435 -2.345", "O 0.842 -0.029 -3.640", "H -0.611 -1.035 1.252", "H -3.181 2.235 0.914", "H -0.441 -2.216 -1.819", "H -0.467 2.479 1.899", "H 1.322 -0.266 2.617", "H 0.997 0.885 -0.403", "H 1.479 -3.297 -2.677", "H -3.498 3.097 -0.338", "H -3.304 0.889 -0.726", "H -1.798 0.840 1.806", "H -2.243 1.649 3.074", "H 1.439 -1.933 1.246", "H 0.677 -2.559 2.476", "H 2.450 -0.659 -0.052", "H 1.039 -0.955 -3.363", "H 3.470 -1.842 0.008", "H 1.762 -2.221 -1.568", "H 0.055 0.408 -2.237", "H 0.244 -0.111 -4.399"]}, "run_times": ["search by a learned potential (OrbMol-v2) plus a model of solvation (35 atoms): 919 s on 32 vCPUs (AMD EPYC).", "convergence of saddles, with the descents to their ends, by B3LYP-D4 in C-PCM water, in PySCF, 4 runs (35 atoms): 917 to 1,183 s each on 16 vCPUs (AMD EPYC).", "relaxation of the lowest candidates by B3LYP-D4 in C-PCM water, in PySCF, 4 runs (35 atoms): 539 to 778 s each on 16 vCPUs (AMD EPYC, Intel Xeon).", "vibrations by B3LYP-D4 in C-PCM water, in PySCF, 7 runs (35 atoms): 1,029 to 2,169 s each on 32 vCPUs (AMD EPYC, Intel Xeon).", "def2-TZVPD single points in PySCF, in four functionals in SMD water, and in ωB97M-V also in C-PCM and a vacuum, 8 runs (35 atoms): 1,037 to 1,630 s each on 8 vCPUs (AMD EPYC, Intel Xeon).", "search by a learned potential (OrbMol-v2) plus a model of solvation, 2 runs (15 to 20 atoms): 152 to 680 s each on 16 vCPUs (AMD EPYC, Intel Xeon).", "relaxation of the lowest candidates by B3LYP-D4 in C-PCM water, in PySCF (15 atoms): 308 s on 8 vCPUs (Intel Xeon).", "vibrations by B3LYP-D4 in C-PCM water, in PySCF, 2 runs (15 to 20 atoms): 172 to 299 s each on 16 vCPUs (AMD EPYC, Intel Xeon).", "relaxation of the lowest candidates by B3LYP-D4 in C-PCM water, in PySCF, 4 runs (2 to 20 atoms): 12 to 271 s each on 4 vCPUs (AMD EPYC, Intel Xeon).", "search by a learned potential (OrbMol-v2) plus a model of solvation, 3 runs (2 to 9 atoms): 11 to 208 s each on 4 vCPUs (AMD EPYC).", "vibrations by B3LYP-D4 in C-PCM water, in PySCF, 3 runs (2 to 9 atoms): 7 to 67 s each on 4 vCPUs (AMD EPYC).", "def2-TZVPD single points in PySCF, in four functionals in SMD water, and in ωB97M-V also in C-PCM and a vacuum, 5 runs (2 to 20 atoms): 11 to 320 s each on 4 vCPUs (AMD EPYC, Intel Xeon)."]}